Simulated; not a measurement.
{"formula": "Ba2ZnNbO6", "space_group": "Fm-3m", "property": "band gap", "method": {"name": "HSE06, without phonons or spin–orbit coupling", "program": "dft", "known_error": "In our tests HSE06 and r²SCAN disagreed on which magnets are half-metals, as on Co₂MnSi and Co₂FeSi, and we have no test of one spin's gap against measurement."}, "notes": ["HSE06 exaggerates a metal's splitting of the spins, and can make a half-metal of one that really has no such gap, or no moments.", "The calculation keeps the crystal's symmetry, so it could miss a gap that needs orbitals or charges to order, or atoms to pair.", "The remaining notes are on the crystal's structure and ground state.", "r²SCAN can give a metal moments that are too large, or that the real one lacks, and can choose the wrong order."], "caution": "The crystal's structure or ground state is in some doubt; see the notes after the results.", "structure": {"cell": {"a": 8.158}, "sites": [["Ba", "8c", 0.25, 0.25, 0.25], ["Zn", "4a", 0, 0, 0], ["Nb", "4b", 0.5, 0.5, 0.5], ["O", "24e", 0.2563, 0, 0]], "relaxed_in": "r²SCAN", "starting_structure": "a calculated one from the Alexandria database"}, "values": {"band_gap_eV": 0.0, "gap_of_one_spin_eV": 5.31, "sizes_of_the_largest_moments_within_atomic_spheres_μB": {"O": 0.16}}, "ground_state": {"method": "r²SCAN", "program": "dft", "energy_above_hull_meV_per_atom": 84, "band_gap_eV": 0.0, "magnetic_order": "ferromagnetic"}, "notes_on_the_results": {"notes": ["It is a half-metal in HSE06: the majority spin has a gap of 5.31 eV, with the Fermi level about 0.4 eV above the gap's lower edge.", "In r²SCAN it is a half-metal too.", "The remaining notes are on the crystal's structure and ground state.", "The crystal's carriers and moments are those of holes in its anions' p bands. A functional without exact exchange spreads such holes too far, and so can a hybrid on the same symmetric structure. A real crystal would probably trap them, on single anions or in bonds between two, and not be a magnetic metal."]}, "run_times": {"this_property": ["HSE06 single point with band energies (10 atoms, 5×5×5 k-mesh, bands at 7 k-points, spin-polarised): 25 s on 16 vCPUs (AMD EPYC).", "PBEsol+U single point (10 atoms, 16 k-points, spin-polarised): 5 s on 4 vCPUs (AMD EPYC).", "HSE06 single point (10 atoms, 5×5×5 k-mesh, spin-polarised): 40 s on 16 vCPUs (AMD EPYC).", "Together these used 18 vCPU-minutes."]}}